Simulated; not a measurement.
{"material": "amorphous Si₅₈Al₃₃Ca₉ oxide", "nominal_atomic_percent": {"Al": 12.02, "Ca": 3.28, "O": 63.57, "Si": 21.13}, "how_its_cells_were_made": "The learned potential PET-MAD-S 1.6 cooled 6 melts of about 99 atoms (starting temperature 3800 to 4400 K) at 85 to 96 K/ps, with its pressure corrected to DFT's, to 45% of their starting temperature, and then to 300 K in a few ps. VASP, in r²SCAN+rVV10 without spin, then relaxed each glass's atoms and volume at 0 K. Springs kept the hot anions from pairing. So fast a quench leaves more disorder than a real glass has, and the composition may really crystallise or unmix.", "cell": "Number 1 of 6. One cell's values scatter about the glass's.", "atoms_in_the_cell": {"Al": 12, "Ca": 3, "O": 63, "Si": 21}, "structure": {"method": "A learned potential's quench, last relaxed in r²SCAN+rVV10 by our DFT code.", "cubic_cell_side_angstrom": 10.852, "positions_angstrom": {"Al": [[5.36, 8.75, 10.6], [6.05, 0.5, 8.53], [0.43, 0.96, 7.42], [2.95, 9.67, 4.25], [8.67, 8.47, 4.23], [3.1, 1.97, 8.28], [7.41, 8.65, 6.99], [5.65, 0.84, 0.31], [2.16, 3.17, 5.78], [1.6, 6.73, 4.3], [3.25, 1.73, 2.75], [3.42, 7.54, 1.93]], "Ca": [[6.86, 6.01, 1.42], [1.73, 8.05, 7.96], [10.19, 10.06, 1.91]], "O": [[9.23, 5.58, 1.7], [2.39, 4.19, 0.24], [7.04, 3.69, 8.18], [8.44, 8.92, 8.4], [9.0, 4.51, 4.14], [9.05, 7.7, 5.88], [8.44, 2.51, 10.23], [2.87, 10.71, 2.79], [6.66, 4.4, 10.81], [10.74, 3.47, 2.58], [1.15, 10.5, 8.47], [2.94, 5.62, 4.29], [10.29, 0.28, 6.18], [7.43, 7.21, 3.58], [8.96, 7.1, 10.37], [6.39, 7.29, 7.33], [2.56, 6.81, 0.68], [1.88, 1.85, 6.98], [10.44, 7.95, 1.6], [7.35, 1.21, 7.65], [3.93, 9.04, 0.96], [4.22, 10.07, 5.37], [4.77, 2.19, 3.43], [4.69, 6.45, 2.44], [1.69, 10.21, 0.35], [2.13, 2.41, 4.04], [8.79, 2.97, 6.33], [4.27, 0.6, 7.82], [5.98, 1.94, 9.84], [5.43, 4.61, 4.17], [10.24, 9.31, 4.15], [1.92, 4.62, 6.76], [6.67, 0.23, 1.52], [10.3, 1.94, 8.41], [2.2, 5.88, 9.06], [4.03, 0.88, 0.94], [2.29, 1.76, 9.84], [1.61, 10.18, 5.18], [10.03, 5.27, 6.43], [3.9, 3.12, 5.77], [5.03, 7.19, 4.87], [6.39, 2.66, 5.63], [6.1, 9.91, 7.38], [1.9, 2.04, 1.63], [0.3, 5.83, 10.83], [0.12, 2.96, 10.76], [7.14, 9.02, 5.24], [4.96, 7.44, 9.59], [0.91, 7.27, 5.87], [0.28, 5.94, 3.51], [10.77, 8.86, 9.87], [6.63, 8.44, 0.89], [3.66, 3.61, 8.49], [2.55, 8.1, 3.43], [5.61, 10.35, 9.97], [3.91, 8.64, 7.55], [4.07, 6.05, 7.42], [5.62, 9.15, 3.15], [0.2, 3.18, 5.12], [8.23, 9.52, 2.78], [10.27, 0.47, 10.56], [10.84, 0.9, 3.61], [10.41, 7.21, 8.05]], "Si": [[6.22, 8.08, 4.25], [6.8, 9.59, 2.07], [5.11, 3.09, 4.75], [4.94, 7.29, 7.98], [0.56, 2.44, 3.61], [10.03, 6.71, 0.74], [9.51, 8.04, 9.17], [7.34, 2.64, 6.95], [0.6, 10.34, 9.97], [1.71, 2.72, 0.16], [10.28, 6.84, 6.46], [3.08, 10.44, 1.17], [7.04, 3.28, 9.78], [10.05, 4.92, 2.96], [9.66, 4.0, 5.54], [4.49, 5.89, 3.99], [1.89, 5.67, 10.66], [0.09, 10.56, 4.85], [2.99, 4.93, 7.9], [4.54, 10.04, 6.92], [9.94, 2.04, 9.94]]}}, "density": {"method": "The volume that VASP's r²SCAN+rVV10 gave after the learned potential's quench.", "known_error": "It was 4% from the measured density (root mean square) in 45 oxide glasses and dense films.", "g_per_cm3": 2.65}, "thermal_conductivity": {"method": "Calculated by the harmonic theory of Allen and Feldman, in r²SCAN+rVV10 without spin, by our plane-wave PAW DFT code. That relaxed the cell's atoms again at its volume, to 0.003 eV/Å, and found its force constants by perturbation theory, at 500 eV and Γ. They were interpolated to 4×4×4 wavevectors, with the long-ranged forces of the Born charges. A mode's diffusivity sums its couplings to the others by the heat flux, and we gave that sum's delta function a Gaussian's standard deviation of 1.5 meV, which is four spacings of the lower half of the modes. The modes have Bose–Einstein statistics, and the structure is frozen at every temperature. Anharmonicity, the long free paths of sound waves, any electrons' heat and a film's interfaces are left out.", "known_error": "It usually reads low, and it failed its check on films. For about 55 bulk oxide glasses at room temperature, it gave a median 0.8 of the measured value, and 0.65 to 1.1 for eight in ten. About a quarter of those were measured as diffusivities, which we multiplied by our own heat capacities. For 19 oxide and nitride films the median was 0.8 too, but that range was 0.5 to 1.6, and it predicted the changes between one laboratory's films no better than assuming none. In–Zn and In–Ga–Zn oxides read 0.45 to 0.75, and no oxide of Hf or Zr could be checked. Other temperatures are nearly unchecked, and the cold values can be much lower still, as Si₃N₄'s was at 100 K.", "at_300_k_w_per_m_k": 0.978, "along_x_y_and_z_at_300_k_w_per_m_k": [0.875, 0.966, 1.09], "by_temperature_w_per_m_k": {"100 K": 0.448, "150 K": 0.651, "200 K": 0.795, "250 K": 0.9, "300 K": 0.978, "400 K": 1.08, "500 K": 1.15, "600 K": 1.19}}, "dielectric_response": {"method": "Perturbation theory in r²SCAN+rVV10 by our DFT code, on a shifted 2×2×2 mesh, with the ions' part from the harmonic modes at Γ. One soft mode can dominate that part in a cell.", "known_error": "These weren't themselves checked against measurements. In 356 oxide cells both constants were a median 2% above those of a method in VASP, whose static constant erred by about 25% against measured oxides. That one was 1.6 to 1.8 times too high for five of nine films with much La or Zr, and only 0.4 to 0.6 of the four highest measured constants, those of Nb₂O₅, SrTa₂O₆, LaLuO₃ and a bismuth borate.", "electronic_dielectric_constant": 2.46, "static_dielectric_constant": 6.17, "mean_born_charges_e": {"Al": 2.73, "Ca": 2.42, "O": -1.69, "Si": 3.16}}, "run_times": ["r²SCAN+rVV10 relaxation, perturbation theory with a field and Allen–Feldman sums in our DFT code (99 atoms): 327 s on 16 vCPUs (AMD EPYC)."]}